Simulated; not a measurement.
{"material": "amorphous SiO₂/largely crystalline HfO₂ with an oxide layer of 50% P and 50% Zr", "family": "dipole layers between amorphous silica and largely crystalline hafnia", "design": {"dopant": "Zr", "codopant": "P", "share": 50}, "added_cations_1e14_per_cm2": {"P": 3.63, "Zr": 3.63}, "method": "Learned potentials made this structure. NEP89 quenched the two films, and PET-MAD relaxed them, and then, with every mass set to 25 u, melted the middle of the stack at 5000 K, held it at 3200 K for 4.5 ps, cooled it to 1400 K in 9 ps and then to 100 K, and relaxed it. r²SCAN at 500 eV (PAW, Γ point, dipole correction) then relaxed it for up to 12 steps, towards 0.12 eV/Å. Atoms tagged 0 stayed where the potentials put them, and those tagged 2 moved as one body. The undoped stacks' and crystalline oxides' values were calculated beforehand in the DFT code, with the same PAW files. A threshold shift is the vacuum step of a blank, which is the same stack with a layer of HfO₂, less this stack's. In trials with P alone, no chain of bonds joined the silica to the hafnia in 3 of 16 cells. The shift of such a cell is that of two separate faces with the oxide between them, and not of a bonded gate stack.", "check_against_measurements": "This method missed its check: for six elements, differences between mean shifts were 0.32 V off, where 0.25 was allowed and predicting no change gives 0.44. That supports a large change's direction, and not its size. The other quantities are unchecked. No measured shift was compared for P. No measured shift was compared for Zr.", "limits": "There is no silicon channel, gate metal or fixed charge, and the layer was put at the interface by hand. The potentials have no explicit long-range electrostatics. PET-MAD's energies favour large dipoles more than r²SCAN's do, so it probably exaggerates differences between layers. The slab's free faces can set its gap. The melt's height is fixed by an assumed volume for each oxide, which the added thickness mostly repeats.", "note": "This is one small glass. Its step scatters from glass to glass by 0.6 to 1.2 V, depending on the layer, so only the mean of many is a prediction. A state's shares are as the DFT code divides it among the atoms, and another division would give other shares.", "zero_of_the_shifts": "The blank only adds HfO₂ to HfO₂, which should shift nothing, yet its vacuum step lies 0.26 ± 0.05 V from that of the stack with no layer, for an unknown cause. So the zero of these shifts is unsure by about that much, and those from the blank were mostly more negative than the measured ones.", "threshold_shift_of_all_cells_V": {"mean": -0.347, "standard_error": 0.082, "cells": 127, "mean_from_the_stack_with_no_layer": -0.082}, "r2SCAN": {"vacuum_step_hafnia_less_silica_eV": -2.087, "slab_gap_eV": 2.999, "highest_filled_state_shares": {"O": 0.95, "Si": 0.0, "Hf": 0.02, "P": 0.0, "Zr": 0.02}, "lowest_empty_state_shares": {"O": 0.45, "Si": 0.0, "Hf": 0.54, "P": 0.0, "Zr": 0.0}, "threshold_shift_V": 1.203, "largest_force_left_eV_per_angstrom": 0.115, "dopants": {"P": {"effective_coordination_number": 3.95, "oxygen_bond_angstrom": 1.54, "share_of_its_oxygens_on_Si": 0.0, "share_of_its_oxygens_on_Hf": 0.75}, "Zr": {"effective_coordination_number": 4.94, "oxygen_bond_angstrom": 2.073, "share_of_its_oxygens_on_Si": 0.1, "share_of_its_oxygens_on_Hf": 0.65}}, "Si_O_Si_bridges": 47, "oxygens_on_one_Si": 2, "O_O_bonds": 0}, "structure_from_the_learned_potentials": {"cell_angstrom": [10.5, 10.5, 30.0], "elements": "O Si O O O O Si O O O Si O O Si O O Si Si Si O O Si O O O Si Si O Si O O O Si O O Si Si O O Si O Si O Si O O O O Si Si O O Si O O Si O O Si O O O O O O O Si O O O Si O O O Hf O O O O O Hf O O Hf O O Hf O O O Hf O O O Hf O O O Hf O Hf O O O O O O O O O O O Hf O O Hf Hf Hf O O Hf O O Hf Hf Hf Hf Hf Hf Hf O O O Hf Hf Hf O O O O O O Hf O O O O O P O O O O O P O Zr O P O O O O O P Zr Zr Zr O O", "tags": "01001000101100110111010010110011010010011000100000010010000101110110111111221222111211221221211221211122211212222211212222212122211111112111121211111111111111111111111111", "positions_angstrom": [[7.891, 5.193, 6.459], [9.317, 1.818, 10.589], [6.822, 0.282, 8.188], [1.609, 0.13, 8.139], [2.105, 1.128, 10.278], [0.536, 1.276, 6.017], [8.693, 3.921, 7.123], [8.406, 7.182, 8.16], [3.52, 8.759, 12.336], [0.491, 7.145, 8.052], [8.795, 4.689, 10.241], [7.822, 1.699, 9.998], [2.058, 3.404, 5.509], [9.74, 7.282, 9.099], [9.664, 6.091, 10.24], [6.965, 9.005, 10.167], [4.563, 2.6, 8.397], [2.344, 7.943, 11.595], [3.218, 5.119, 11.717], [7.269, 4.977, 10.715], [5.439, 8.671, 7.892], [9.954, 9.353, 11.34], [3.94, 5.146, 5.37], [1.858, 6.798, 5.779], [3.042, 5.165, 10.074], [4.308, 0.776, 6.069], [6.01, 5.948, 11.088], [0.918, 8.76, 11.81], [6.03, 9.64, 9.042], [7.02, 7.79, 5.986], [6.031, 9.638, 12.575], [3.864, 0.788, 12.17], [7.302, 1.797, 8.455], [9.817, 8.734, 9.827], [4.41, 7.724, 5.624], [0.564, 7.515, 6.456], [7.069, 8.688, 11.771], [9.622, 7.086, 5.828], [4.414, 2.258, 5.32], [3.725, 0.957, 10.529], [9.804, 0.512, 11.455], [1.221, 1.483, 8.941], [6.127, 2.892, 8.495], [3.434, 6.524, 6.106], [4.848, 5.246, 11.974], [3.928, 3.719, 7.443], [5.436, 10.142, 5.711], [4.317, 1.161, 7.66], [8.194, 6.815, 6.58], [3.628, 3.622, 5.854], [8.135, 2.38, 7.171], [2.363, 6.438, 12.228], [0.884, 2.815, 6.438], [3.536, 6.479, 7.716], [10.183, 1.654, 9.245], [1.424, 10.497, 6.517], [8.848, 4.271, 8.684], [2.868, 0.084, 5.781], [5.616, 8.594, 6.275], [9.422, 3.395, 11.084], [0.703, 9.109, 6.198], [6.634, 7.153, 11.961], [2.787, 3.804, 12.51], [4.724, 10.316, 9.89], [10.112, 3.799, 6.35], [4.157, 2.418, 9.949], [3.639, 6.501, 9.329], [1.507, 2.741, 7.954], [5.232, 6.525, 9.758], [8.64, 8.852, 12.178], [4.473, 9.903, 12.961], [2.806, 7.753, 10.017], [4.22, 3.284, 18.751], [6.566, 5.998, 21.107], [10.092, 0.686, 23.151], [8.344, 10.07, 22.864], [8.447, 1.516, 19.002], [6.592, 9.748, 24.675], [8.343, 7.346, 22.672], [8.34, 2.097, 22.664], [7.459, 9.982, 19.33], [4.605, 1.181, 16.793], [10.266, 0.415, 21.123], [4.841, 8.6, 24.253], [1.289, 2.156, 18.412], [4.602, 7.76, 16.248], [1.341, 8.602, 24.256], [1.341, 4.824, 22.866], [2.434, 5.869, 18.354], [4.841, 10.071, 22.861], [8.341, 3.348, 24.25], [6.663, 8.317, 20.2], [8.342, 4.821, 22.864], [1.579, 10.105, 19.774], [6.228, 7.393, 17.186], [3.093, 2.055, 24.62], [3.096, 7.306, 24.629], [8.709, 9.774, 17.622], [6.592, 5.935, 23.155], [3.231, 6.113, 21.034], [1.505, 5.484, 20.163], [4.236, 10.025, 14.538], [4.839, 4.823, 22.865], [6.588, 7.307, 24.623], [6.591, 2.056, 24.618], [10.18, 6.275, 20.947], [9.709, 9.601, 15.488], [4.838, 7.348, 22.669], [3.162, 1.198, 20.989], [4.839, 2.097, 22.664], [10.088, 2.054, 24.623], [1.341, 10.072, 22.863], [3.091, 0.686, 23.149], [1.338, 7.35, 22.674], [6.111, 3.318, 20.534], [8.016, 2.583, 20.622], [8.343, 8.6, 24.255], [0.301, 8.909, 20.958], [3.09, 9.748, 24.676], [1.338, 2.099, 22.666], [4.84, 3.348, 24.25], [10.093, 9.746, 24.679], [10.089, 7.304, 24.632], [9.823, 2.836, 18.137], [10.091, 5.938, 23.158], [1.214, 1.774, 20.393], [1.34, 3.35, 24.252], [6.593, 0.684, 23.148], [3.09, 5.938, 23.157], [6.205, 2.175, 15.646], [5.972, 9.415, 17.879], [8.796, 5.941, 15.252], [5.358, 6.253, 18.767], [8.252, 6.682, 20.138], [4.147, 2.895, 20.703], [4.99, 7.2, 20.5], [6.591, 4.496, 24.678], [6.674, 2.821, 17.487], [1.429, 7.829, 19.573], [8.075, 4.501, 19.481], [9.043, 4.041, 16.764], [10.091, 4.495, 24.68], [4.335, 9.69, 16.51], [3.089, 4.496, 24.68], [3.744, 8.753, 19.871], [1.752, 4.356, 16.47], [9.092, 8.734, 20.137], [7.384, 3.77, 14.928], [8.969, 0.16, 16.339], [2.4, 1.844, 15.21], [0.333, 4.82, 18.502], [5.476, 1.931, 13.823], [7.414, 8.036, 15.778], [6.858, 5.364, 16.761], [2.438, 8.97, 19.135], [2.638, 9.281, 17.669], [6.163, 4.259, 18.59], [4.382, 3.482, 15.592], [8.04, 4.775, 15.866], [9.845, 1.355, 16.695], [2.256, 3.661, 20.619], [0.579, 6.655, 16.757], [6.921, 0.716, 20.896], [10.07, 2.99, 20.328], [1.285, 5.466, 17.387], [3.062, 2.649, 16.875], [9.206, 7.74, 16.37], [3.638, 2.562, 13.848], [8.293, 7.126, 18.178], [7.642, 0.658, 15.739]]}, "structure_after_r2SCAN": {"cell_angstrom": [10.5, 10.5, 30.0], "elements": "O Si O O O O Si O O O Si O O Si O O Si Si Si O O Si O O O Si Si O Si O O O Si O O Si Si O O Si O Si O Si O O O O Si Si O O Si O O Si O O Si O O O O O O O Si O O O Si O O O Hf O O O O O Hf O O Hf O O Hf O O O Hf O O O Hf O O O Hf O Hf O O O O O O O O O O O Hf O O Hf Hf Hf O O Hf O O Hf Hf Hf Hf Hf Hf Hf O O O Hf Hf Hf O O O O O O Hf O O O O O P O O O O O P O Zr O P O O O O O P Zr Zr Zr O O", "tags": "01001000101100110111010010110011010010011000100000010010000101110110111111221222111211221221211221211122211212222211212222212122211111112111121211111111111111111111111111", "positions_angstrom": [[7.891, 5.193, 6.459], [9.318, 1.82, 10.591], [6.822, 0.282, 8.188], [1.609, 0.13, 8.139], [2.111, 1.122, 10.271], [0.536, 1.276, 6.017], [8.693, 3.921, 7.123], [8.406, 7.182, 8.16], [3.509, 8.825, 12.361], [0.491, 7.145, 8.052], [8.808, 4.69, 10.239], [7.826, 1.705, 9.995], [2.058, 3.404, 5.509], [9.74, 7.282, 9.099], [9.675, 6.095, 10.238], [6.968, 8.996, 10.16], [4.563, 2.6, 8.397], [2.369, 7.965, 11.595], [3.239, 5.135, 11.695], [7.28, 4.975, 10.7], [5.439, 8.671, 7.892], [9.967, 9.355, 11.327], [3.94, 5.146, 5.37], [1.858, 6.798, 5.779], [3.046, 5.194, 10.06], [4.308, 0.776, 6.069], [6.03, 5.945, 11.075], [0.927, 8.749, 11.802], [6.03, 9.64, 9.042], [7.02, 7.79, 5.986], [6.055, 9.635, 12.554], [3.95, 0.858, 12.086], [7.302, 1.797, 8.455], [9.82, 8.74, 9.816], [4.41, 7.724, 5.624], [0.564, 7.515, 6.456], [7.091, 8.674, 11.757], [9.622, 7.086, 5.828], [4.414, 2.258, 5.32], [3.729, 0.967, 10.466], [9.808, 0.508, 11.448], [1.221, 1.483, 8.941], [6.127, 2.892, 8.495], [3.434, 6.524, 6.106], [4.873, 5.222, 11.955], [3.928, 3.719, 7.443], [5.436, 10.142, 5.711], [4.317, 1.161, 7.66], [8.194, 6.815, 6.58], [3.628, 3.622, 5.854], [8.135, 2.38, 7.171], [2.425, 6.464, 12.234], [0.884, 2.815, 6.438], [3.536, 6.479, 7.716], [10.185, 1.652, 9.248], [1.424, 10.497, 6.517], [8.848, 4.271, 8.684], [2.868, 0.084, 5.781], [5.616, 8.594, 6.275], [9.432, 3.396, 11.081], [0.703, 9.109, 6.198], [6.644, 7.146, 11.963], [2.818, 3.785, 12.43], [4.72, 10.31, 9.869], [10.112, 3.799, 6.35], [4.145, 2.443, 9.938], [3.656, 6.523, 9.322], [1.507, 2.741, 7.954], [5.247, 6.533, 9.756], [8.659, 8.84, 12.163], [4.508, 9.977, 12.877], [2.846, 7.785, 10.023], [4.654, 3.841, 18.436], [6.996, 6.565, 20.804], [10.519, 1.302, 22.838], [8.772, 10.686, 22.551], [8.896, 2.075, 18.65], [7.02, 10.364, 24.363], [8.77, 7.962, 22.359], [8.767, 2.712, 22.352], [7.901, 10.53, 18.983], [5.075, 1.651, 16.527], [10.675, 0.998, 20.817], [5.269, 9.216, 23.94], [1.748, 2.686, 18.117], [5.024, 8.29, 15.961], [1.768, 9.218, 23.944], [1.768, 5.439, 22.554], [2.86, 6.433, 18.047], [5.268, 10.687, 22.548], [8.768, 3.963, 23.938], [7.114, 8.869, 19.879], [8.769, 5.437, 22.551], [2.009, 10.65, 19.536], [6.673, 7.919, 16.835], [3.52, 2.671, 24.307], [3.523, 7.922, 24.316], [9.161, 10.298, 17.281], [7.019, 6.551, 22.842], [3.663, 6.687, 20.716], [1.923, 6.05, 19.851], [4.283, 10.419, 14.396], [5.266, 5.438, 22.552], [7.016, 7.923, 24.311], [7.018, 2.671, 24.305], [10.588, 6.846, 20.641], [10.154, 10.121, 15.138], [5.265, 7.963, 22.356], [3.608, 1.783, 20.682], [5.266, 2.712, 22.351], [10.515, 2.67, 24.31], [1.768, 10.688, 22.551], [3.518, 1.302, 22.836], [1.765, 7.965, 22.361], [6.553, 3.868, 20.199], [8.461, 3.129, 20.281], [8.77, 9.215, 23.942], [0.689, 9.477, 20.68], [3.517, 10.364, 24.364], [1.765, 2.715, 22.354], [5.267, 3.963, 23.937], [10.52, 10.362, 24.367], [10.516, 7.92, 24.32], [10.282, 3.359, 17.775], [10.518, 6.553, 22.845], [1.648, 2.346, 20.09], [1.767, 3.965, 23.94], [7.02, 1.3, 22.836], [3.517, 6.553, 22.844], [6.624, 2.675, 15.284], [6.421, 9.913, 17.577], [9.227, 6.437, 14.892], [5.831, 6.8, 18.452], [8.674, 7.226, 19.781], [4.59, 3.476, 20.388], [5.442, 7.753, 20.17], [7.018, 5.111, 24.365], [7.072, 3.343, 17.152], [1.839, 8.37, 19.328], [8.497, 5.064, 19.161], [9.459, 4.537, 16.408], [10.518, 5.11, 24.367], [4.674, 10.19, 16.33], [3.517, 5.111, 24.367], [4.178, 9.303, 19.537], [2.216, 4.859, 16.192], [9.531, 9.303, 19.79], [7.788, 4.28, 14.576], [9.432, 0.682, 16.001], [2.729, 2.138, 15.168], [0.766, 5.367, 18.181], [5.818, 2.122, 13.579], [7.863, 8.545, 15.424], [7.293, 5.885, 16.412], [2.832, 9.506, 18.878], [2.957, 9.789, 17.402], [6.605, 4.791, 18.248], [4.735, 3.842, 15.192], [8.462, 5.283, 15.511], [10.327, 1.861, 16.362], [2.694, 4.238, 20.302], [1.026, 7.158, 16.405], [7.374, 1.283, 20.565], [10.507, 3.55, 19.986], [1.732, 5.992, 17.069], [3.509, 3.151, 16.634], [9.653, 8.252, 16.003], [3.911, 2.612, 13.656], [8.743, 7.664, 17.833], [8.113, 1.2, 15.412]]}, "run_times": ["melt and quench of 2 cells with the learned potential PET-MAD, 64 runs (170 atoms): 2,089 to 5,265 s each on 4 vCPUs (AMD EPYC, Intel Xeon).", "r²SCAN relaxation, 128 runs (170 atoms): 126 to 1,198 s each on 16 vCPUs (AMD EPYC, Intel Xeon).", "HSE06 single point, 4 runs (170 atoms): 763 to 935 s each on 16 vCPUs (Intel Xeon)."]}